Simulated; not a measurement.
{"formula": "Cr3NbS8", "space_group": "R-3m", "property": "magnetic moments under pressure", "method": {"name": "r²SCAN, from cells of slightly less and more volume with the shape and atoms relaxed, at 0 K", "program": "dft", "known_error": "In our tests of r²SCAN on three strongly magnetic metals, the net moment's fall with pressure was within 12% of the measured one in two of them, but three times too small in YFe₂, and in 29 crystals whose d ln m/d ln V was 1 or more, another meta-GGA found no magnetic order in half, and typically differed by a factor of two in the rest."}, "notes": ["The remaining notes are on the crystal's structure and ground state.", "Without a U, r²SCAN can turn an insulating sulfide or selenide with moments into a metal, as r²SCAN did GaV₄S₈ in our tests, though most such metals had no gap in HSE06 either.", "r²SCAN can give a metal moments that are too large, or that the real one lacks, and can choose the wrong order."], "structure": {"cell": {"a": 6.913, "c": 16.404}, "sites": [["Cr", "9d", 0.5, 0, 0.5], ["Nb", "3a", 0, 0, 0], ["S", "6c", 0, 0, 0.2451], ["S", "18h", 0.1671, 0.8329, 0.5802]], "relaxed_in": "r²SCAN", "starting_structure": "a calculated one from the Materials Project"}, "values": {"log_moment_slope_with_log_volume": 0.59, "hydrostatic_bulk_modulus_GPa": 50.9}, "ground_state": {"method": "r²SCAN", "program": "dft", "energy_above_hull_meV_per_atom": 111, "magnetic_order": "ferromagnetic"}, "notes_on_the_results": {"notes": ["With 2% less and more volume (steps of 0.02 in ln V), and the shape and atoms relaxed, in the same magnetic order, the pressure changes by +1.07 and −0.96 GPa, which is a bulk modulus of 50.9 GPa. Each 1% of volume changes a by 0.34% and c by 0.32%.", "The integral of the spin density's size, which is 0.85 μB per atom, changes by −1.17% when squeezed and by +1.19% when stretched, so d ln m/d ln V is 0.59. The net moment changes by +0.003 and −0.005 μB per formula unit."]}, "run_times": {"this_property": ["r²SCAN relaxation in a fixed cell, 5 runs (12 atoms, 432 k-points, spin-polarised): from 15 s (3 steps) to 33 s (2 steps) on 16 vCPUs, summing to 1.7 min."]}}